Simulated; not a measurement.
{"formula": "Ba8Pt4Sc3O18", "space_group": "Pm-3m", "property": "magnetic moments under pressure", "method": {"name": "r²SCAN, from cells of slightly less and more volume with the shape and atoms relaxed, at 0 K", "program": "dft", "known_error": "In our tests of r²SCAN on three strongly magnetic metals, the net moment's fall with pressure was within 12% of the measured one in two of them, but three times too small in YFe₂, and in 29 crystals whose d ln m/d ln V was 1 or more, another meta-GGA found no magnetic order in half, and typically differed by a factor of two in the rest."}, "notes": ["The values leave out spin–orbit coupling.", "The remaining notes are on the crystal's structure and ground state.", "Without a U, r²SCAN can turn an insulating oxide or halide with moments into a metal.", "r²SCAN can give a metal moments that are too large, or that the real one lacks, and can choose the wrong order."], "caution": "The crystal's structure or ground state is in some doubt; see the notes after the results.", "values": {"log_moment_slope_with_log_volume": null, "hydrostatic_bulk_modulus_GPa": 114}, "structure": {"cell": {"a": 8.181}, "sites": [["Ba", "8g", 0.2393, 0.2393, 0.2393], ["Pt", "1a", 0, 0, 0], ["Pt", "3c", 0, 0.5, 0.5], ["Sc", "3d", 0.5, 0, 0], ["O", "6e", 0.245, 0, 0], ["O", "12h", 0.255, 0.5, 0]], "relaxed_in": "r²SCAN", "starting_structure": "a calculated one from the Materials Project"}, "ground_state": {"method": "r²SCAN", "program": "dft", "energy_above_hull_meV_per_atom": 0, "magnetic_order": "ferromagnetic", "kind_of_order_is_decided_in_this_method": false}, "notes_on_the_results": {"notes": ["With 2% less and more volume (steps of 0.02 in ln V), and the shape and atoms relaxed, in the same magnetic order, the pressure changes by +2.39 and −2.18 GPa, which is a bulk modulus of 114 GPa.", "The moments are too weak for a slope, at 0.034 μB per atom. From the squeezed cell to the stretched one, the integral of the spin density's size is 0.034, 0.034 and 0.034 μB per atom.", "The remaining notes are on the crystal's structure and ground state.", "The ground state's Fermi level lies less than 0.1 eV below a gap of about 0.6 eV, with 1 hole between them for every 33 atoms.", "Spin–orbit coupling takes the ground state's density of states at the Fermi level from 0.42 to 0.58 per eV per atom. So large a change may come from a sharp peak, and is then unreliable."]}, "run_times": {"this_property": ["r²SCAN relaxation in a fixed cell, 3 runs (33 atoms, 256 k-points, spin-polarised): from 69 s (3 steps) to 99 s (2 steps) on 16 vCPUs (Intel Xeon), summing to 4.3 min."]}}